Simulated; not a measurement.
{"step": "Ge–Ge + HF → Ge–F + H–Ge", "site": "one of the stack's own Ge–Ge bonds", "place": "1.1 Å into the Ge from interface 1, Ge(001) under GeO₂", "stack": "GeO₂ on Ge(001)", "series": ["the reactions of one bond (at Ge89–Ge96, one of the stack's own Ge–Ge bonds) in a stack of GeO₂ on Ge(001), by the reagent"], "model": "The clean cell has 193 atoms and is 11.4 × 11.4 Å in the plane. It repeats 18 Å of Ge and 11 Å of amorphous GeO₂, with no vacuum. In the plane the Ge has r²SCAN's lattice constant (a = 5.677 Å). The film is one small, fully bonded network of about 3.6 g/cm³, which stands in for the glass. The channel's atoms with one, two and three bonds to O number 4, 4 and 0 at interface 1, and 1, 4 and 3 at interface 2. The cell is one of 48 networks that were annealed by switching bonds under a model of springs, with six H atoms on chosen sorts of site. The learned potential PET-MAD relaxed the lowest, and r²SCAN chose among eight for a low energy, a clean gap, a small field in the channel and a usual density. The cell was aged until 47 anneals and pushes with PET-MAD proposed nothing that r²SCAN put 0.01 eV lower. r²SCAN then relaxed its atoms and its period. A real interface has many local structures, and this is only one.", "method": "Plane-wave PAW DFT in our DFT code, with waves that fade out about a cutoff of 510 eV and end at 561, the one k-point (¼, ¼, ¼) and 0.01 eV of Gaussian smearing. A model of springs sketched routes for this step, with its possible partners and the sides from which they meet. PET-MAD and another learned potential followed those, and proposed 3 routes. The meta-GGA r²SCAN took a single point at each one's top, and relaxed the ends of each, with all atoms free in a fixed lattice. It ran a climbing-image nudged elastic band of five inner images on 2 of them, and the one with about the lowest top is given, with a preference for the named bonds and for low ends. The screened hybrid HSE06 then relaxed that route's ends and band again. The values in the double range-separated hybrid HISS are single points on HSE06's structures. The values in r²SCAN+rVV10 and the GGA RPBE are single points on r²SCAN's structures. The periodic images of each stage's fitted dipole are removed by this study's own model of layered dielectrics. Every functional's start, top and end were solved with a search for lower electronic states. This is one step at one site of one model, and another mechanism can be lower. The energies have no vibrations, tunnelling or temperature.", "known_errors": "Against 10 measured activation energies of H₂'s reaction with dangling bonds and of the H's loss, with zero-point terms, HSE06 was 0.35 eV off on average (16% of their size). That missed our marks, but beat predicting no change between like cases. The others' mean misses were: HISS 0.36 eV (17%), r²SCAN 0.39 eV (18%). At the Si and Ge of a channel, its barriers counted from H₂ in the gas were on average 0.33 eV too low (21%), and its energies to free an H atom 0.48 eV too high (18%). Some of the measured barriers count from H₂ dissolved in the oxide, which could move that first error by 0.1 eV (6%) either way. Those are all in Si, SiGe, SiC or SiO₂, and no other material's, passivant's or step's energy was checked. In 162 cases drawn at random, a wider search from another seed found a top over 0.1 eV lower in r²SCAN for 11, by up to 1.05 eV (65% of its barrier). In 124 cases, VASP's r²SCAN barrier on the same structures differed by 0.01 eV on average (0.9%).", "notes": ["In r²SCAN the path passes a well of at least 0.21 eV, so it is more than one step, and only one of its tops was climbed."], "conventions": "The reaction energy is the end's less the start's. Each is this route's own local minimum, with the reactants or the products side by side, and their lowest form can lie well under it. Atoms keep their numbers in the clean stack, but for added ones and the site's own H, which follow those, and z runs across the layers. Each near atom is given in one periodic image, so a bond may cross the cell's edge. An IAO charge is an atom's charge in our DFT code's intrinsic atomic orbitals.", "bonds_in_HSE06": {"broken": ["Ge89–Ge96", "F194–H195"], "formed": ["Ge89–F194", "Ge96–H195"]}, "barrier_eV": {"HSE06": 2.67, "HISS": 2.78, "r²SCAN": 2.47, "r²SCAN+rVV10": 2.47, "RPBE": 2.53}, "reverse_barrier_eV": {"HSE06": 1.27, "HISS": 1.39, "r²SCAN": 1.21, "r²SCAN+rVV10": 1.21, "RPBE": 1.08}, "reaction_energy_eV": {"HSE06": 1.4, "HISS": 1.39, "r²SCAN": 1.27, "r²SCAN+rVV10": 1.26, "RPBE": 1.45}, "eV over the neutral site alone and HF in the gas": {"start": {"HSE06": -0.08, "HISS": -0.12, "r²SCAN": -0.26, "r²SCAN+rVV10": -0.42, "RPBE": 0.21}, "top": {"HSE06": 2.6, "HISS": 2.66, "r²SCAN": 2.21, "r²SCAN+rVV10": 2.04, "RPBE": 2.75}, "end": {"HSE06": 1.33, "HISS": 1.28, "r²SCAN": 1.0, "r²SCAN+rVV10": 0.84, "RPBE": 1.66}}, "agreement_of_the_functionals": {"spread_of_the_barrier": "0.31 eV, or 12% of HSE06's barrier", "all_give_the_reaction_energy_one_sign": true}, "paths": {"HSE06": {"distance_along_it_angstrom": [0.0, 2.11, 4.54, 6.62, 8.59, 11.03, 13.24], "uncorrected_energy_eV": [0.0, 0.13, 0.02, 0.14, 0.47, 2.67, 1.41], "lengths_angstrom": {"Ge89–Ge96": [2.51, 2.51, 2.51, 2.51, 2.53, 3.13, 3.54], "Ge89–F194": [4.67, 3.75, 4.91, 4.08, 3.02, 2.64, 1.81], "Ge96–H195": [4.88, 3.95, 4.9, 4.04, 3.18, 1.74, 1.56], "F194–H195": [0.94, 0.95, 0.94, 0.94, 0.94, 1.44, 2.19]}}, "r²SCAN": {"distance_along_it_angstrom": [0.0, 1.44, 2.72, 5.08, 6.75, 8.7, 10.91], "uncorrected_energy_eV": [0.0, 0.25, 0.04, 0.12, 0.88, 2.47, 1.27], "lengths_angstrom": {"Ge89–Ge96": [2.51, 2.5, 2.51, 2.52, 2.58, 3.17, 3.55], "Ge89–F194": [4.67, 4.77, 4.62, 3.44, 3.2, 2.63, 1.81], "Ge96–H195": [4.85, 3.49, 4.72, 3.82, 2.67, 1.74, 1.55], "F194–H195": [0.94, 0.93, 0.93, 0.96, 0.93, 1.45, 2.2]}}}, "hydrogen's_vibrations_in_r²SCAN": {"moving_atoms_with_all_others_held": ["H195"], "harmonic_modes_per_cm": {"start": [642, 703, 3465], "top": ["947i", 726, 1556], "end": [579, 954, 1880]}, "zero_point_energy_to_add_eV": {"barrier": {"H": -0.157, "D": -0.111}, "reverse_barrier": {"H": -0.07, "D": -0.05}, "reaction_energy": {"H": -0.087, "D": -0.061}}}, "rates": {"about": "Estimates as (kT/h) exp(−barrier/kT), with any zero-point term above, and with no entropy or tunnelling. They are for atoms that already lie as at that end, so the supply of a reactant isn't in them. A barrier under 0.15 eV has none, nor has a path with no top between its ends, or an end that is held or that lies over a dip. The isotope ratio is from the harmonic partition functions of the modes above. An error of 0.1 eV is a factor of 18 at 125 °C, and of 6 at 400 °C.", "forward at 125 °C": {"log10_per_second": {"HSE06": -18.9, "HISS": -20.3, "r²SCAN": -16.4, "r²SCAN+rVV10": -16.4, "RPBE": -17.1}, "spread_in_decades": 3.9, "rate_over_that_with_D_for_every_moving_H": 4.2}, "forward at 400 °C": {"log10_per_second": {"HSE06": -5.7, "HISS": -6.5, "r²SCAN": -4.2, "r²SCAN+rVV10": -4.2, "RPBE": -4.6}, "spread_in_decades": 2.3, "rate_over_that_with_D_for_every_moving_H": 2.5}, "reverse at 125 °C": {"log10_per_second": {"HSE06": -2.3, "HISS": -3.8, "r²SCAN": -1.5, "r²SCAN+rVV10": -1.5, "RPBE": 0.1}, "spread_in_decades": 3.9, "rate_over_that_with_D_for_every_moving_H": 2.0}, "reverse at 400 °C": {"log10_per_second": {"HSE06": 4.2, "HISS": 3.3, "r²SCAN": 4.6, "r²SCAN+rVV10": 4.6, "RPBE": 5.6}, "spread_in_decades": 2.3, "rate_over_that_with_D_for_every_moving_H": 1.6}}, "electrons_in_HSE06": {"gap of Ge, eV": 0.67, "start": {"iao_charges": {"F194": -0.51, "H195": 0.46, "Ge89": 0.46, "Ge96": 0.45}}, "top": {"iao_charges": {"F194": -0.66, "H195": 0.08, "Ge89": 0.62, "Ge96": 0.59}}, "end": {"iao_charges": {"F194": -0.55, "H195": -0.13, "Ge89": 0.92, "Ge96": 0.61}}}, "ends_in_HSE06": {"start": [{"atom": "F194", "bonds_angstrom": {"H195": 0.939}}, {"atom": "H195", "bonds_angstrom": {"F194": 0.939}}, {"atom": "Ge89", "bonds_angstrom": {"O192": 1.786, "Ge86": 2.426, "Ge83": 2.46, "Ge96": 2.507}, "bond_angles_degrees": [101.5, 103.9, 106.5, 108.6, 111.2, 124.2]}, {"atom": "Ge96", "bonds_angstrom": {"O150": 1.774, "Ge87": 2.422, "Ge88": 2.438, "Ge89": 2.507}, "bond_angles_degrees": [101.0, 106.4, 106.8, 109.5, 114.4, 117.7]}], "end": [{"atom": "F194", "bonds_angstrom": {"Ge89": 1.805}}, {"atom": "H195", "bonds_angstrom": {"Ge96": 1.556}}, {"atom": "Ge89", "bonds_angstrom": {"O192": 1.766, "F194": 1.805, "Ge86": 2.401, "Ge83": 2.556}, "bond_angles_degrees": [85.5, 91.2, 111.0, 118.0, 121.8, 124.5]}, {"atom": "Ge96", "bonds_angstrom": {"H195": 1.556, "O150": 1.764, "Ge88": 2.385, "Ge87": 2.418}, "bond_angles_degrees": [86.9, 101.9, 106.1, 118.4, 119.2, 124.2]}]}, "near_atoms_in_HSE06_angstrom": {"start": {"H195": [-1.94, 1.29, 3.55], "F194": [-2.17, 0.53, 3.06], "Ge96": [-0.38, -1.39, -0.21], "Ge89": [1.33, 0.43, -0.04], "O150": [-1.1, -1.57, 1.4], "O192": [1.26, 1.12, 1.6], "Ge87": [-2.25, -0.47, -1.45], "Ge86": [0.51, 2.28, -1.38], "Ge78": [-0.93, 0.99, -2.87], "O146": [0.27, -0.58, 3.79], "Ge131": [1.58, 0.4, 3.15], "Ge122": [-0.33, -1.96, 2.9], "H98": [-2.64, 1.75, 0.93], "Ge83": [3.35, -0.56, -1.04], "Ge93": [-3.53, 0.83, 0.11], "Ge88": [0.62, -3.37, -1.23], "O182": [-1.09, 3.2, 1.57], "Ge75": [2.03, -1.94, -2.65], "Ge94": [-0.6, 3.92, 0.03], "O156": [1.15, -2.87, 2.56], "O141": [2.96, -0.63, 2.91], "Ge126": [2.78, -2.37, 3.02], "O183": [-4.09, -1.66, 2.82], "Ge97": [-4.83, -0.57, 1.64], "O181": [-3.11, -3.95, 1.4], "Ge127": [-1.36, 4.03, 3.06], "O133": [-1.66, 2.83, 4.32], "O134": [-5.55, 0.77, 2.54], "O139": [-4.07, 1.79, 4.75], "Ge112": [-3.04, 2.99, 5.42]}, "top, those over 0.1 Å from the start": {"H195": [0.0, 0.0, 0.0], "F194": [-0.96, 1.02, 0.36], "Ge96": [-0.54, -1.63, -0.3], "Ge89": [1.62, 0.63, -0.08], "O150": [-1.12, -1.87, 1.34], "O192": [1.65, 1.26, 1.56], "O146": [0.15, -0.44, 3.48], "H98": [-2.95, 1.8, 1.18], "Ge83": [3.43, -0.67, -1.07], "Ge88": [0.69, -3.44, -1.31], "O182": [-1.08, 3.27, 1.66], "O156": [1.15, -2.94, 2.7], "O183": [-4.03, -1.57, 2.88], "O181": [-3.26, -3.9, 1.45], "Ge127": [-1.32, 4.13, 3.13], "O133": [-1.54, 3.02, 4.46], "O139": [-3.95, 1.75, 4.6]}, "end, those over 0.1 Å from the start": {"H195": [0.89, -1.18, -0.08], "F194": [-0.16, 0.61, 0.6], "Ge96": [-0.52, -1.8, -0.26], "Ge89": [1.53, 1.05, 0.16], "O150": [-1.21, -1.93, 1.36], "O192": [1.86, 1.58, 1.81], "Ge86": [0.52, 2.51, -1.46], "O146": [0.19, -0.38, 3.42], "Ge131": [1.71, 0.45, 3.13], "H98": [-2.68, 1.65, 1.07], "Ge83": [3.2, -0.53, -0.95], "Ge88": [0.54, -3.59, -1.42], "Ge94": [-0.65, 4.02, 0.02], "O156": [1.1, -2.95, 2.68], "O141": [2.91, -0.75, 2.7], "O181": [-3.25, -3.94, 1.5], "O133": [-1.52, 2.94, 4.38], "O139": [-3.94, 1.71, 4.6], "Ge112": [-2.98, 2.95, 5.35]}}, "other_routes_in_r²SCAN": ["Its top lies 0.00 eV over the given one's, and in it Ge89–F194 also forms, Ge96–H195 also forms, Ge96–F194 doesn't change as named and Ge89–H195 doesn't change as named."], "run_times": ["r²SCAN relaxation in our DFT code (193 atoms): 119 s on 16 vCPUs (AMD EPYC).", "r²SCAN single point with a search for lower states in our DFT code, 4 runs (193 to 195 atoms): 159 to 655 s each on 16 vCPUs (AMD EPYC, Intel Xeon).", "sketches of the reaction's routes from a model of springs: 3 s on 2 vCPUs (Intel Xeon).", "searches for saddles and their ends with a learned potential, and not DFT (195 atoms): 53 s on one shared H100.", "r²SCAN single point in our DFT code, 3 runs (195 atoms): 111 to 147 s each on 16 vCPUs (AMD EPYC 9755, Intel Xeon).", "r²SCAN relaxation of a reaction's end in our DFT code, 6 runs (195 atoms): 200 to 470 s each on 16 vCPUs (AMD EPYC 9755, Intel Xeon, Intel Xeon 6975P-C).", "search of the reaction's routes with the learned potential PET-MAD (195 atoms): 465 s on 16 vCPUs (Intel Xeon).", "r²SCAN elastic band in our DFT code, 2 runs (195 atoms): 770 to 1,255 s each on 32 vCPUs (AMD EPYC, Intel Xeon).", "HSE06 relaxation in our DFT code (193 atoms): 317 s on 32 vCPUs (AMD EPYC).", "HSE06 single point with a search for lower states in our DFT code (193 atoms): 48 s on one H200.", "HSE06 relaxation of a reaction's end in our DFT code, 2 runs (195 atoms): 463 to 474 s each on 32 vCPUs (AMD EPYC 9755).", "HSE06 elastic band in our DFT code (195 atoms): 9,489 s on 32 vCPUs (AMD EPYC 9755).", "HSE06 single point with a search for lower states in our DFT code, 3 runs (195 atoms): 43 to 44 s each on one H100.", "HISS single point with a search for lower states in our DFT code, 3 runs (195 atoms): 58 to 59 s each on one H100.", "HISS single point with a search for lower states in our DFT code (193 atoms): 60 s on one H200.", "RPBE single point with a search for lower states in our DFT code, 4 runs (193 to 195 atoms): 133 to 321 s each on 16 vCPUs (AMD EPYC, Intel Xeon).", "r²SCAN+rVV10 single point with a search for lower states in our DFT code, 4 runs (193 to 195 atoms): 151 to 278 s each on 16 vCPUs (AMD EPYC, Intel Xeon).", "r²SCAN displacements of hydrogen in our DFT code, 3 runs (195 atoms): 224 to 539 s each on 16 vCPUs (Intel Xeon)."]}